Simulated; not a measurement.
{"property": "core-level binding energies and their shifts (XPS)", "surface": "hydroxylated monoclinic HfO₂(-111), with 2.3 terminal OH and 2.3 bridging OH per nm²", "species": "SiH3(NSi2H6) (trisilylamine), adsorbed whole. Its N is bonded to 1 Hf of the surface; 1 of its H is bonded to 1 Hf of the surface; 1 of its Si is bonded to 2 O of the surface. Within the slab 1 Hf–O bond formed.", "structure_from": "r²SCAN+rVV10 in our DFT code relaxed it, after a search with a learned potential. It's the lowest structure found in which the adsorbate stays whole, and its reactions, which may lead lower, weren't searched for. In that functional it lies at -1.36 eV from the clean slab and the free adsorbate.", "series": ["Core levels after adsorption of the monoaminosilanes on hydroxylated monoclinic HfO₂(-111), with 2.3 terminal OH and 2.3 bridging OH per nm², changing the amino group", "Core levels after adsorption of SiH3(NSi2H6) on hydroxylated crystalline oxides, changing the oxide", "Core levels after adsorption of SiH3(NSi2H6) on hydroxylated HfO₂, changing its form and face", "Core levels after adsorption of SiH3(NSi2H6) on the metals, nitrides and oxides that meet in selective deposition, changing the surface", "Core levels after adsorption of SiH3(NSi2H6) on monoclinic HfO₂(-111), changing how the surface is ended"], "slab": "The slab was cut from the bulk crystal, with 3 trilayers, of which the lowest is held. Water was split on it, at places that were sought with the learned potential PET-MAD and ranked in r²SCAN+rVV10. Its back has the same ending, which is held too. Here its cell has 21 H, 78 O, 36 Hf, 3 Si and N in all, on 1.31 nm², which makes 0.76 of the added species per nm². A terminal OH can lean over to bridge two Hf at almost no change of energy, so an adsorbate can move it. On the like face of ZrO₂ every OH is bridging.", "definition": "A binding energy is the energy that takes one electron out of that atom's core shell, with the other electrons relaxed and the nuclei held, as in the main line of an X-ray photoelectron spectrum (XPS). It counts from the clean face's vacuum level, with the substrate's own lines held where they are on the clean face, as spectra are aligned in practice. A measured spectrum counts from the sample's Fermi level, and so lies several eV lower, so it's the distances between the lines here, the substrate's included, that compare with one. A shift is this line less the other, so that a positive one is a higher binding energy. Its initial-state part is the change in the depth of the shell's Kohn–Sham level without a hole, and its final-state part is the rest, which is negative where the hole is better screened. Satellites, multiplets and vibrations are left out.", "method": "Plane-wave PAW DFT in VASP 6.6.1, in r²SCAN, HSE06 and PBEsol, all on that one structure, with a cutoff of 450 eV, real-space projectors, Gaussian smearing of 0.05 eV, the Γ point, and the Coulomb kernel cut off across the vacuum. The PAW files are H, O, Hf_sv_GW, Si_GW and N_GW. Each energy is the difference of two self-consistent total energies, with and without the hole (ΔSCF). The hole is spherical and has no spin, and the rest of the core is frozen. The runs have no spin. The electron leaves the slab. Our own classical correction turns the thin slab, with a hole in every cell, into a thick solid with one hole. It treats the hole as a charge in a layered dielectric (after Komsa and Pasquarello, Phys. Rev. Lett. 110, 095505, 2013), whose permittivity is the slab's own answer to a field in r²SCAN. With a hole the bands' fillings are held, with few or no empty bands, so VASP's warnings of too few bands and of their order are expected. The energy is minimised until a step gains under 3 meV, or for at most 16 steps (twice, if those still gain over 30), in PBEsol from the ground state's orbitals, and then in each other functional from the last one's. That aims at the state which grows out of the ground state, though where the hole pulls an empty level down, electrons can drift into it. Charges are Bader's, from critic2, and count the hole's own. They're only a rough guide to a shift, since a hole makes its atom's basin swell, and the border between two atoms of one element moves easily. So a species' gain of Bader electrons overstates what the hole draws from the slab, most of all where its atom is bonded to the surface. A bond here is a distance within about 0.4 Å of the sum of two covalent radii.", "scale": "The calculation gives only differences, so each functional is made to match one measured line of each element, which no shift depends on: Si 2p3/2 at 107.1 eV in SiH4 gas (our estimate from the 107.3 eV that Ozaki et al., 2016 give for Si 2p, which we take for the doublet's centre); N 1s at 405.52 eV in NH3 gas (as given by Jana and Herbert, 2023); Hf 4f7/2 at 14.2 eV from the Fermi level in hafnium (as given by the X-Ray Data Booklet), with HSE06 made to match r²SCAN on HfCl4 gas instead; O 1s at 539.9 eV in H2O gas (as given by Ozaki et al., 2016). ", "known_errors": "Our lab check was on OH, water and small molecules on oxides, half of them on TiO₂. r²SCAN missed 14 measured shifts between two lines of one element in one sample by 0.30 eV on average, or 11% of their mean size (HSE06 by 0.31 eV and PBEsol by 0.29 eV), and by 1.1 at most, and had the right sign in 14 of the 14 of 0.2 eV or more. It missed 4 distances between lines of unlike elements by 0.34 eV on average, or 0.16% (HSE06 by 0.26 eV and PBEsol by 0.53 eV), and by 0.5 at most. That met our own marks. It had no case like this one, with such a species on this sort of substrate, so these values' errors may be larger. A transition metal's own line in a compound is less sure: r²SCAN missed 6 measured shifts of Ti, Cr, Fe and Co between gases by 0.45 eV on average, or 18% (HSE06 by 0.30 eV). The scale of Hf is set in a metallic crystal, and carries over to other materials less well. On such scales r²SCAN's binding energies of gases were off from measurements by -0.1 to +0.1 eV for Sn, -1.2 to -0.3 eV for Ti, -1.1 to -0.3 eV for Cr, +0.3 to +0.4 eV for Fe and +0.2 to +0.9 eV for Co (at most 0.3%), and no other element was tested. A distance between such a line and another element's has that error too, and shifts between like compounds should be surer. On the molecules by which we chose the PAW files, r²SCAN's shifts differed on average from those of all-electron PySCF, whose whole core relaxes, by 0.18 eV for Si (7%; 6 molecules; 0.11 eV in the final-state part alone), 0.04 eV for N (1%; 8 molecules; 0.02 eV in the final-state part alone), 0.04 eV for Hf (2%; 3 molecules; 0.25 eV in the final-state part alone) and 0.03 eV for O (2%; 8 molecules; 0.05 eV in the final-state part alone). In tests on a few insulators and semiconductors, a line moved by 0.03 eV on average and 0.16 at most with the holes twice as far apart, at the same coverage (21 holes, in PBEsol); by 0.03 eV on average and 0.10 at most with a thicker slab (9 holes, in PBEsol); by 0.01 eV on average and 0.08 at most with a finer k-mesh (15 holes, in PBEsol); by 0.03 eV on average and 0.13 at most with a cutoff of 600 eV and exact projectors (9 holes, in r²SCAN). Between our thin slabs of one compound, the distance of the substrate's own lines from each other varies by up to about 0.4 eV (0.7 in SrTiO₃). No shift of a surface species from a free molecule was checked against measurements, and such a one also has the error of the face's vacuum level. The lines are for this coverage, and include the field of the species in the other cells. In three PBEsol tests outside metals, a quarter of the coverage moved a line by 0.14 to 0.37 eV, or 14 to 27% of the species' change to the vacuum level. A line also depends on its structure: bonds 0.02 Å shorter moved one molecule's Hf 4f by 0.22 eV.", "not_calculated": "The lines of 1 further sort of atom in or beside the species.", "substrate": {"about": "Its own lines are of a hole on one atom near the clean slab's middle, which is only 5 Å under its outermost atoms, moved by their initial-state shifts to the mean of that element's atoms there.", "binding_energy_eV": {"Hf 4f7/2": {"r²SCAN": 21.33, "HSE06": 21.31, "PBEsol": 20.97}, "O 1s": {"r²SCAN": 535.2, "HSE06": 535.2, "PBEsol": 535.35}}, "standard_deviation_of_those_atoms'_levels_in_r²SCAN_eV": {"Hf": 0.05, "O": 0.21}, "electronic_permittivity_in_the_slab's_middle_in_r²SCAN": 4.5, "change_of_the_vacuum_level_from_the_clean_face's_in_r²SCAN_eV": 0.19}, "lines": [{"line": "Si 2p3/2", "atom": "Si1", "which_is": "Si in SiH3(NSi2H6), bonded to 3 H and N, and to 2 O of the surface", "atoms_like_it_with_itself": 1, "bond_lengths_ang": {"H": [1.51, 1.52, 1.68], "N": [1.9], "surface O": [1.83, 1.9]}, "height_over_the_clean_face's_outermost_heavy_atom_ang": 0.4, "binding_energy_eV": {"r²SCAN": 105.91, "HSE06": 105.98, "PBEsol": 105.77}, "shifts": [{"from": "free SiH3(NSi2H6)'s Si bonded to 3 H and N", "eV": {"r²SCAN": -1.25, "HSE06": -1.17, "PBEsol": -1.34}, "initial-state_part_in_r²SCAN_eV": 0.4, "final-state_part_in_r²SCAN_eV": -1.65}], "in_r²SCAN": {"bader_charge_without_and_with_the_hole_e": [2.91, 2.33], "species'_gain_of_bader_electrons_with_the_hole": 0.41, "correction_for_the_hole's_images_already_included_eV": 2.59}}, {"line": "N 1s", "atom": "N2", "which_is": "N in SiH3(NSi2H6), bonded to 3 Si, and to Hf of the surface", "atoms_like_it_with_itself": 1, "bond_lengths_ang": {"Si": [1.76, 1.78, 1.9], "surface Hf": [2.43]}, "height_over_the_clean_face's_outermost_heavy_atom_ang": 0.6, "binding_energy_eV": {"r²SCAN": 402.34, "HSE06": 402.41, "PBEsol": 402.48}, "shifts": [{"from": "free SiH3(NSi2H6)'s N bonded to 3 Si", "eV": {"r²SCAN": -1.53, "HSE06": -1.47, "PBEsol": -1.53}, "initial-state_part_in_r²SCAN_eV": 0.0, "final-state_part_in_r²SCAN_eV": -1.53}], "in_r²SCAN": {"bader_charge_without_and_with_the_hole_e": [-2.25, -1.72], "species'_gain_of_bader_electrons_with_the_hole": 0.22, "correction_for_the_hole's_images_already_included_eV": 2.65}}, {"line": "Si 2p3/2", "atom": "Si3", "which_is": "Si in SiH3(NSi2H6), bonded to 3 H and N", "atoms_like_it_with_itself": 2, "bond_lengths_ang": {"H": [1.48, 1.48, 1.48], "N": [1.78]}, "height_over_the_clean_face's_outermost_heavy_atom_ang": 1.6, "binding_energy_eV": {"r²SCAN": 105.5, "HSE06": 105.55, "PBEsol": 105.44}, "shifts": [{"from": "free SiH3(NSi2H6)'s Si bonded to 3 H and N", "eV": {"r²SCAN": -1.65, "HSE06": -1.61, "PBEsol": -1.67}, "initial-state_part_in_r²SCAN_eV": -0.41, "final-state_part_in_r²SCAN_eV": -1.24}], "in_r²SCAN": {"bader_charge_without_and_with_the_hole_e": [2.71, 2.02], "species'_gain_of_bader_electrons_with_the_hole": 0.17, "range_of_the_like_atoms'_initial-state_shifts_from_this_one_eV": [0.0, 0.27], "correction_for_the_hole's_images_already_included_eV": 2.75}}, {"line": "Hf 4f7/2", "atom": "Hf4", "which_is": "surface Hf bonded to 6 O, and to N of the species", "atoms_like_it_with_itself": 1, "bond_lengths_ang": {"O": [2.06, 2.08, 2.11, 2.11, 2.16, 2.28], "species N": [2.43]}, "height_over_the_clean_face's_outermost_heavy_atom_ang": -1.8, "binding_energy_eV": {"r²SCAN": 21.35, "HSE06": 21.32, "PBEsol": 20.98}, "shifts": [{"from": "the substrate's own line", "eV": {"r²SCAN": 0.02, "HSE06": 0.02, "PBEsol": 0.01}, "initial-state_part_in_r²SCAN_eV": -0.02, "final-state_part_in_r²SCAN_eV": 0.04}], "in_r²SCAN": {"bader_charge_without_and_with_the_hole_e": [2.65, 2.79], "correction_for_the_hole's_images_already_included_eV": 2.37}}, {"line": "O 1s", "atom": "O5", "which_is": "surface O bonded to 3 Hf, and to Si of the species", "atoms_like_it_with_itself": 1, "bond_lengths_ang": {"Hf": [2.16, 2.23, 2.27], "species Si": [1.83]}, "height_over_the_clean_face's_outermost_heavy_atom_ang": -1.3, "binding_energy_eV": {"r²SCAN": 535.5, "HSE06": 535.5, "PBEsol": 535.62}, "shifts": [{"from": "the substrate's own line", "eV": {"r²SCAN": 0.29, "HSE06": 0.3, "PBEsol": 0.27}, "initial-state_part_in_r²SCAN_eV": 0.02, "final-state_part_in_r²SCAN_eV": 0.27}], "in_r²SCAN": {"bader_charge_without_and_with_the_hole_e": [-1.45, -0.88], "correction_for_the_hole's_images_already_included_eV": 2.42}}, {"line": "Hf 4f7/2", "atom": "Hf6", "which_is": "surface Hf bonded to 7 O and H", "atoms_like_it_with_itself": 1, "bond_lengths_ang": {"O": "2.03 to 2.27", "H": [2.09]}, "height_over_the_clean_face's_outermost_heavy_atom_ang": -2.0, "binding_energy_eV": {"r²SCAN": 21.52, "HSE06": 21.5, "PBEsol": 21.13}, "shifts": [{"from": "the substrate's own line", "eV": {"r²SCAN": 0.2, "HSE06": 0.2, "PBEsol": 0.16}, "initial-state_part_in_r²SCAN_eV": 0.22, "final-state_part_in_r²SCAN_eV": -0.02}], "in_r²SCAN": {"bader_charge_without_and_with_the_hole_e": [2.62, 2.72], "correction_for_the_hole's_images_already_included_eV": 2.36}}, {"line": "O 1s", "atom": "O7", "which_is": "surface O bonded to H and 2 Hf, and to Si of the species", "atoms_like_it_with_itself": 1, "bond_lengths_ang": {"H": [0.96], "Hf": [2.26, 2.54], "species Si": [1.9]}, "height_over_the_clean_face's_outermost_heavy_atom_ang": -0.2, "binding_energy_eV": {"r²SCAN": 537.34, "HSE06": 537.31, "PBEsol": 537.34}, "shifts": [{"from": "the substrate's own line", "eV": {"r²SCAN": 2.13, "HSE06": 2.12, "PBEsol": 2.0}, "initial-state_part_in_r²SCAN_eV": 1.1, "final-state_part_in_r²SCAN_eV": 1.03}], "in_r²SCAN": {"bader_charge_without_and_with_the_hole_e": [-1.42, -0.88], "correction_for_the_hole's_images_already_included_eV": 2.49}}], "agreement_of_the_functionals": {"shifts_whose_sign_they_agree_on": 6, "shifts_whose_sign_they_disagree_on": 0, "other_shifts_within_0.1_eV_of_zero_in_one_or_more": 1, "their_mean_span": "0.07 eV, or 7% of the shifts' mean size"}, "clean_face's_top_atoms'_binding_energies_in_r²SCAN_eV": ["O bonded to H and Hf, 0.0 Å deep: 535.96", "Hf bonded to 7 O, 1.9 Å deep: 21.28", "Hf bonded to 7 O, 2.2 Å deep: 21.59", "O bonded to H and 2 Hf, 0.6 Å deep: 536.22", "O bonded to 3 Hf, 1.3 Å deep: 534.75", "O bonded to 3 Hf, 1.2 Å deep: 535.15", "Hf bonded to 6 O, 1.9 Å deep: 21.52", "O bonded to 4 Hf, 2.8 Å deep: 535.51", "O bonded to 3 Hf, 2.0 Å deep: 534.75", "O bonded to 3 Hf, 1.7 Å deep: 535.11", "O bonded to 3 Hf, 3.2 Å deep: 535.19"], "structure": {"about": "In Å, with z along the outward normal. The atoms with lines are numbered, and the rest of the species and the slab's nearest atoms follow.", "cell_ang": [[11.87, 0.0, 0.0], [-4.945, 11.033, 0.0], [0.0, 0.0, 24.0]], "atoms": ["Si1 0.00 0.00 0.00", "N2 0.83 -1.71 0.15", "Si3 2.29 -1.45 1.14", "Hf4 0.87 -2.03 -2.25", "O5 0.49 0.04 -1.76", "Hf6 -1.64 0.52 -2.40", "O7 -0.75 1.62 -0.64", "Si -0.07 -2.96 1.01", "H -1.52 -2.90 0.75", "H 0.12 -2.76 2.47", "H 0.46 -4.32 0.71", "H 2.65 -2.76 1.73", "H 3.43 -0.92 0.37", "H 1.98 -0.55 2.27", "H -0.73 0.03 1.32", "H 1.23 0.78 0.42", "H -1.42 -0.63 -0.66", "H -1.21 2.20 -0.02", "H -2.69 -1.89 -0.62", "O -3.57 -0.02 -2.08", "O 0.89 -2.20 -4.30", "O 1.97 -3.79 -2.37", "O 2.88 -1.39 -2.23", "O -0.42 -3.59 -1.65", "O -1.19 -1.48 -3.05", "O -2.77 2.34 -2.35", "O -0.38 2.08 -3.29", "O -2.02 0.48 -4.59", "Hf 1.33 2.09 -2.03", "O 3.11 1.30 -1.12", "O -3.26 -2.53 -1.08", "O 3.72 -3.86 -0.48", "H 4.49 -3.87 0.08", "O 0.29 3.97 -1.63", "O 2.30 1.11 -3.56", "H 3.61 2.02 -0.67", "H 2.92 -5.42 -0.69", "Hf 0.70 -5.40 -2.12", "Hf -1.49 3.91 -2.71", "O 2.41 -6.17 -1.08", "Hf 4.06 0.23 -2.68"]}, "run_times": ["the ground state of a slab in VASP, in PBEsol and then r²SCAN and then HSE06, with its answer to a field (139 atoms): 3,913 s on 16 vCPUs (AMD EPYC).", "a core hole of a slab in VASP, in PBEsol and then r²SCAN and then HSE06, 7 runs (139 atoms): 2,243 to 3,732 s each on 16 vCPUs (AMD EPYC)."]}